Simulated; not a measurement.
{"formula": "Ba2LuIrO6", "space_group": "Fm-3m", "property": "Mössbauer parameters", "of": {"nucleus": "193Ir"}, "method": {"name": "r²SCAN", "program": "dft", "known_error": "In our tests its isomer shifts missed 7 measured ones by 0.12 mm/s on average, of a range of 2.5, but none was in an alloy."}, "notes": ["The parameters are for atoms at rest. They are calculated with harder PAW data than usual. Velocities are for the γ ray of 73 keV.", "The hyperfine field rests on the calculated magnetic order, leaves out its orbital and dipolar parts, which can be as large, and isn't given as a value. It has hardly been tested at this nucleus, and may be several times off.", "The isomer shift is against Ir metal, from the density at the nucleus by a straight line that is fitted to the measured shifts of 7 sites. So few sites make the known error itself unsure, and five of them are complex ions, which we calculated in salts of our own choice.", "The values leave out spin–orbit coupling.", "The remaining notes are on the crystal's structure and ground state.", "Without a U, r²SCAN can turn an insulating oxide or halide with moments into a metal.", "The magnetic orders were compared without spin–orbit coupling, which is strong on Ir, and can change which is lowest.", "r²SCAN can give a metal moments that are too large, or that the real one lacks, and can choose the wrong order."], "caution": "The crystal's structure or ground state is in some doubt; see the notes after the results.", "structure": {"cell": {"a": 8.285}, "sites": [["Ba", "8c", 0.25, 0.25, 0.25], ["Lu", "4a", 0, 0, 0], ["Ir", "4b", 0.5, 0.5, 0.5], ["O", "24e", 0.2623, 0, 0]], "relaxed_in": "r²SCAN", "starting_structure": "a calculated one from the Open Quantum Materials Database"}, "values": {"sites": {"Ir": {"isomer_shift_mm_per_s": -0.13, "quadrupole_splitting_mm_per_s": 0, "contact_hyperfine_field_T": null}}}, "ground_state": {"method": "r²SCAN", "program": "dft", "energy_above_hull_meV_per_atom": 0, "magnetic_order": "ferromagnetic"}, "notes_on_the_results": {"notes": ["At Ir the calculation gives a contact hyperfine field of −63.5 T, counted as positive along the crystal's net spin moment.", "By Löwdin's projections, Ir's d orbitals hold 6.76 electrons. These counts move charge from anions to cations, so they compare only between sites with like neighbours, and to about 0.03 electron.", "The remaining notes are on the crystal's structure and ground state.", "The Ir ions lie on a symmetry axis and, by a rough count from the net moment, may have their d level partly filled. Uniform strains that split it led to no clearly lower state, but no run started from a Jahn–Teller distortion that alternates from ion to ion. So r²SCAN could have missed a gap that needs such a distortion, or an order of the orbitals or charges.", "By the formula's charges, its Ir has four 5d electrons, and in an octahedron spin–orbit coupling usually leaves such an ion with no moment (J = 0). So the real crystal may well have no moments on Ir, and no order of them. In our tests K₂OsBr₆ and Ba₂YIrO₆ kept their moments even with the coupling, though both are really non-magnetic (Warzanowski et al., doi:10.1103/PhysRevB.108.125120, 2023; and Hammerath et al., arXiv:1707.06027, 2017)."]}, "run_times": {"this_property": ["r²SCAN single point with electric field gradients, 2 runs (10 atoms, spin-polarised, 800 eV cutoff): 50 s (11×11×11 k-mesh) and 56 s (14×14×14 k-mesh) on 16 vCPUs (AMD EPYC).", "r²SCAN single point (10 atoms, 1,024 k-points, spin-polarised): 32 s on 4 vCPUs (AMD EPYC).", "Together these used 30 vCPU-minutes."]}}